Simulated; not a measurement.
{"formula": "WSi2", "space_group": "I4/mmm", "property": "the elastic constants, and the bulk, shear and Young's moduli", "method": {"name": "small strains, starting from the crystal as relaxed in optB86b-vdW", "program": "VASP 6.6.1", "run_in": "optB86b-vdW", "as_run": ["VASP strained the relaxed crystal, in optB86b-vdW."], "in_general": "The cell is strained slightly along each independent direction, its atoms are relaxed, and the elastic constants are read from the stresses, in the ground state's own method and magnetic order. The moduli are Hill's means for a dense polycrystal at 0 K. They say how a perfect crystal gives at first, and nothing of when it yields or breaks. Our DFT code, VASP or ABINIT gives the forces and stresses, and our own scripts fit the constants to them. Outside our DFT code they also relax the atoms, and they correct VASP's stress for its cutoff."}, "notes": ["VASP strained the relaxed crystal, in optB86b-vdW."], "structure": {"cell": {"a": 3.223, "c": 7.853}, "sites": [["W", "2a", 0, 0, 0], ["Si", "4e", 0, 0, 0.3348]], "relaxed_in": "optB86b-vdW", "starting_structure": "a measured one from the Crystallography Open Database"}, "values": {"bulk_modulus_in_GPa": 221, "shear_modulus_in_GPa": 191, "Young's_modulus_in_GPa": 445}, "notes_on_the_results": {"notes": ["Elastic constants in GPa (atoms relaxed under strains of about 2%, x along a and y in the plane of a and b): C₁₁ = 425, C₁₂ = 118, C₁₃ = 93.9, C₃₃ = 534, C₄₄ = 200, C₆₆ = 203.", "A polycrystal, by Hill's mean: bulk modulus 221 GPa, shear modulus 191 GPa, Young's modulus 445 GPa, Poisson's ratio 0.16."]}, "run_times": {"this_calculation": ["The learned potential PET-OMat, finite-difference Hessian to precondition DFT's relaxation, 4 runs (3 atoms): 11 to 12 s each on 4 vCPUs (AMD EPYC), summing to 47 s.", "VASP, optB86b-vdW relaxation in a fixed cell for the elastic constants, 4 runs (3 atoms, 23×23×23 k-mesh, 2 steps): 2.3 to 8.3 min each on 16 vCPUs, summing to 21 min.", "Together these used 5.8 vCPU-hours."]}}